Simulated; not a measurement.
{"formula": "NpOs2", "space_group": "Fd-3m", "property": "electric field gradients and quadrupole couplings", "method": {"name": "r²SCAN", "program": "dft", "known_error": "These runs use the DFT code's usual PAW data, as the ground state did."}, "notes": ["The gradients are for atoms at rest. Vzz is the tensor's principal value of largest size. A coupling is the size of eQVzz/h, for the isotope's tabulated quadrupole moment Q (Stone, IAEA, INDC(NDS)-0833, 2021).", "Spin–orbit coupling is left out, which can move the gradients at and beside Np and Os. In our tests it moved some heavy elements' by next to nothing, and Bi's in Bi₂Se₃ by over half.", "We haven't compared a gradient at Os with measurement, so the known error doesn't cover it.", "The gradients are those of the magnetic state, whose order, uneven filling of the orbitals or slight distortion can give a site a gradient or an asymmetry that the structure's symmetry forbids. Where it makes a site's atoms differ, the largest is given. An NQR line leaves out the hyperfine field of that order, which would split it.", "The remaining notes are on the crystal's structure and ground state.", "A real form can lie above another if it is made at high pressure or temperature. DFT can also misrank two forms, as r²SCAN puts rutile above anatase, and hcp Co above bcc.", "A partly filled 5f shell has several states in r²SCAN, and a calculation can end in one that is up to 0.1 eV per atom above the lowest, with another gap and another ranking of the magnetic orders. In our tests, r²SCAN's volumes for metals with moments on uranium, plutonium or americium ran from 6% too small to 15% too large.", "The ground state's moments on neptunium are the spins alone, without the orbital moments that spin–orbit coupling brings. The real moments on neptunium, and their order, may be quite different, and in many such metals they vanish.", "DFT can miss strong correlation in the 5f bands of neptunium, so the real states at the Fermi level may be quite different.", "r²SCAN can give a metal moments that are too large, or that the real one lacks, and can choose the wrong order."], "caution": "The crystal's structure or ground state is in some doubt; see the notes after the results.", "structure": {"origin_choice": 2, "cell": {"a": 7.554}, "sites": [["Np", "8a", 0.125, 0.125, 0.125], ["Os", "16d", 0.5, 0.5, 0.5]], "relaxed_in": "r²SCAN", "starting_structure": "a measured one from the Crystallography Open Database"}, "values": {"sites": {"Np": {"Vzz_1e21_V_per_m2": 0.0}, "Os": {"Vzz_1e21_V_per_m2": -25.1, "asymmetry": 0.0, "Vzz_axis": "along ⟨111⟩", "isotope": "189Os", "quadrupole_coupling_size_MHz": 522, "highest_NQR_line_MHz": 261}}}, "ground_state": {"method": "r²SCAN", "program": "dft", "energy_above_hull_meV_per_atom": 14, "magnetic_order": "ferromagnetic"}, "notes_on_the_results": {"notes": ["Among the atoms of Os, Vzz lies along 4 different directions.", "By Löwdin's projections in the DFT code, Os's d orbitals hold 6.87 electrons, and dxy + dx²−y² − (dxz + dyz)/2 − dz² is +0.18, with z along the axis of Vzz. These counts move charge from anions to cations, so they compare only between sites with like neighbours, and to about 0.03 electron. A positive imbalance makes Vzz more positive, but uneven p orbitals, which aren't counted, often outweigh it.", "The remaining notes are on the crystal's structure and ground state.", "The crystal lies 14 meV per atom above another structure of this formula, one built by analogy with a form of CeOs₂, in space group P6_3/mmc."]}, "run_times": {"this_property": ["r²SCAN single point with electric field gradients (6 atoms, 15×15×15 k-mesh, spin-polarised): 3.0 min on 4 vCPUs (Intel Xeon).", "r²SCAN single point with electric field gradients on a coarser k-mesh as a check (6 atoms, 12×12×12 k-mesh, spin-polarised): 66 s on 4 vCPUs (Intel Xeon).", "r²SCAN single point (6 atoms, 9×9×9 k-mesh, spin-polarised): 28 s on 4 vCPUs (AMD EPYC).", "Together these used 18 vCPU-minutes."]}}